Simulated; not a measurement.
{"series": "Knocking Hf, kicked with one shared ligand, off bare monoclinic HfO₂(-111), along the normal, after a modification (4 in the cell, or 3.1 per nm²)", "what_changes": "the modifier, and with it the site", "about": "These values are gathered from the members' own records, and the series may have further members that aren't given here. A pair of members is compared in the methods that have both. The methods disagree on it if two put it in opposite orders, each by more than any stated margin, and it's otherwise too close to tell if one is within that margin. Signs are counted likewise. A percentage is null where the mean size is within the margin. Agreement between methods doesn't show that they're right.", "quantities": [{"quantity": "the least kick that takes it off, in eV", "methods_and_checks": ["Molecular dynamics in r²SCAN in VASP, on few k-points, with each threshold found to within 3%. Where surfaces are compared, each has one site, chosen for its few bonds to the host, and beside a foreign atom if any is. It needn't be the easiest site. A group's atoms all get the same velocity, and the threshold for a recoil of just one of them could be quite different. A sample was searched again in other functionals. Three thresholds in r²SCAN were checked against electron-beam damage. A threshold's largest part is the energy to free an atom, which was checked by 24 elements' cohesive energies, without zero-point or spin–orbit terms. In r²SCAN those are a mean of 0.36 eV (6%) off, and the differences between elements 0.51 eV (25%), of which 94% have the right sign. The three thresholds meet the marks that were set beforehand, and those differences miss theirs, of 20%. Neither check has a surface of this sort, so it's unchecked."], "members": [{"member": "O replaced by 2 Br: HfBr from atom 97, with 6 bonds to Br, Hf and O", "note": "HfBrO₂ leaves. It probably has to squeeze past another atom. Its own record lists doubts.", "r²SCAN": 26.4}, {"member": "O replaced by 2 Cl: HfCl from atom 98, with 6 bonds to Cl, Hf and O", "note": "HfClO₂ leaves. It probably has to squeeze past another atom.", "r²SCAN": 24.6}, {"member": "O replaced by 2 F: HfF from atom 98, with 7 bonds to F, Hf and O", "note": "HfF₂O leaves. Its own record lists doubts.", "r²SCAN": 16.1}, {"member": "O replaced by S: HfS from atom 98, with 6 bonds to Hf, O and S", "note": "HfS₂ leaves. Its own record lists doubts.", "r²SCAN": 16.8}]}, {"quantity": "the frozen removal energy, in eV", "methods_and_checks": ["In VASP, on few k-points. The energy to take the kicked atoms far away with every atom frozen, theirs and the slab's, as single points on the r²SCAN structure. The slab and the free atoms are each neutral, and each the lowest that a few starting spins led to. The other methods start from r²SCAN's electronic states, and only rVV10 has long-range dispersion. Nothing relaxes, so it's more than a desorption energy. It can't be measured."], "members": [{"member": "O replaced by 2 Br: HfBr from atom 97, with 6 bonds to Br, Hf and O", "note": "Its own record lists doubts.", "r²SCAN": 19.39, "r²SCAN+rVV10": 19.91, "PBEsol": 19.12, "RPBE": 16.61, "HSE06": 19.34}, {"member": "O replaced by 2 Cl: HfCl from atom 98, with 6 bonds to Cl, Hf and O", "r²SCAN": 19.8, "r²SCAN+rVV10": 20.3, "PBEsol": 19.75, "RPBE": 17.18, "HSE06": 19.66}, {"member": "O replaced by 2 F: HfF from atom 98, with 7 bonds to F, Hf and O", "note": "Its own record lists doubts.", "r²SCAN": 21.93, "r²SCAN+rVV10": 22.34, "PBEsol": 21.47, "RPBE": 19.07, "HSE06": 21.79}, {"member": "O replaced by S: HfS from atom 98, with 6 bonds to Hf, O and S", "note": "Its own record lists doubts.", "r²SCAN": 17.65, "r²SCAN+rVV10": 18.13, "PBEsol": 17.24, "RPBE": 14.95, "HSE06": 17.69}], "agreement": {"margin": 0.1, "all methods": {"on_each_member's_sign": {"agree": 4, "disagree": 0}, "on_each_pair's_order": {"agree": 6, "disagree": 0}}, "r²SCAN+rVV10 against r²SCAN": {"on_each_member's_sign": {"agree": 4, "disagree": 0}, "on_each_pair's_order": {"agree": 6, "disagree": 0}, "mean_difference": 0.478, "mean_absolute_difference_as_percent_of_the_mean_size": 2.4, "mean_absolute_difference_in_changes_between_members_as_percent_of_their_mean_size": 2.6}, "PBEsol against r²SCAN": {"on_each_member's_sign": {"agree": 4, "disagree": 0}, "on_each_pair's_order": {"agree": 6, "disagree": 0}, "mean_difference": -0.298, "mean_absolute_difference_as_percent_of_the_mean_size": 1.5, "mean_absolute_difference_in_changes_between_members_as_percent_of_their_mean_size": 10.3}, "RPBE against r²SCAN": {"on_each_member's_sign": {"agree": 4, "disagree": 0}, "on_each_pair's_order": {"agree": 6, "disagree": 0}, "mean_difference": -2.74, "mean_absolute_difference_as_percent_of_the_mean_size": 13.9, "mean_absolute_difference_in_changes_between_members_as_percent_of_their_mean_size": 6.0}, "HSE06 against r²SCAN": {"on_each_member's_sign": {"agree": 4, "disagree": 0}, "on_each_pair's_order": {"agree": 6, "disagree": 0}, "mean_difference": -0.0725, "mean_absolute_difference_as_percent_of_the_mean_size": 0.5, "mean_absolute_difference_in_changes_between_members_as_percent_of_their_mean_size": 4.8}}}]}